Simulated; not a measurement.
{"property": "adsorption energy", "adsorbate": "triazole", "adsorbate_name": "1,2,4-triazole", "adsorbate_formula": "C2H3N3", "surface": "bare Cu₂O(111)", "series": ["Adsorption of aromatic rings on bare Cu₂O(111), changing the ring"], "definition": "The energy of the slab with one adsorbate, less those of the relaxed clean slab and the free adsorbate, so that a negative one means binding. It has no zero-point, thermal or spin–orbit term.", "method": "Plane-wave PAW DFT, with a dipole correction and Gaussian smearing of 0.01 eV, extrapolated to none. r²SCAN+rVV10 relaxed the slabs at a cutoff of 570 eV with the Γ point. rev-vdW-DF2, RPBE-D3, HSE06-D3 and ωB97M-V are self-consistent single points on those structures, at 510 eV (570 for ωB97M-V). D3 is the dftd3 library's, with zero damping for RPBE and Becke–Johnson damping for HSE06. The free adsorbate is in a box, at Γ. The DFT code's cutoffs are the middle of a smooth edge, and its single points have its search for lower electronic states. The slab's runs have no spin, and that with the adsorbate was tested for a magnetic state.", "slab": "The slab was cut from the bulk crystal, with 4 trilayers, of which the lowest 2 are held. Its back is bare and relaxed. Its cell has 32 O and 64 Cu, and one adsorbate on one side, which is 0.81 per nm².", "search": "The learned potential PET-MAD with D3 and another learned potential proposed poses from 240 starts and 48 further moves. DFT took a few steps in 10 trials, and went on to relax 4. The search was for the whole molecule, and didn't look for its reactions, whose products may lie much lower. Starts were put in contact, so a barrier may lie between the gas and a structure here.", "known_errors": "Against 25 measured energies of small molecules on bare MgO, TiO₂ and ZnO, r²SCAN+rVV10 passed our check. It missed them by 0.12 eV on average (20% of their mean), always binding too strongly, and changes between like cases by 0.08 eV (23%). The other methods' errors in the energies were 9% in rev-vdW-DF2, 17% in RPBE-D3, 24% in HSE06-D3 and 19% in ωB97M-V. In 76 adsorptions of molecules on silicon and, less often, its oxide and nitride, mostly weak ones, the mean differences from our values corrected to CCSD(T) were 8% (0.05 eV) for r²SCAN+rVV10, 10% for rev-vdW-DF2, 12% for ωB97M-V, 15% for RPBE-D3 and 17% for HSE06-D3. In 70 random cases, two searches that were at least as thorough as this one differed by over 0.05 eV in five (by up to 1.2 eV, or about 50%), and in a sixth only one of them found a minimum with the molecule whole. So a lower structure is missed in a few per cent or more. In 25 cases, 1.3 to 2 times the area moved the energy by 0.02 eV on average (1%), and 0.19 at most. In 27 cases on nine crystalline faces, a slab half as thick again moved it by 0.01 eV on average (1%) and 0.08 at most, but on rutile TiO₂(110) the thickness moved it by up to 0.3 eV (12%).", "notes": ["This is the stoichiometric face, whose singly bonded Cu have sunk sideways, 1.6 Å from their sites, and move easily. A face without them may be more stable, and wasn't tried.", "Relaxed again without the adsorbate, the slab ended 0.12 eV below its first form in r²SCAN+rVV10, and the energies count from that lower one. The search was then made again on the lowered slab, and its counts are of that second one."], "adsorption_energy_eV": {"r²SCAN+rVV10": -1.94, "rev-vdW-DF2": -1.79, "RPBE-D3": -1.84, "HSE06-D3": -2.06, "ωB97M-V": -2.09}, "agreement": "The 5 functionals agree on the sign. They span 0.30 eV, or 15% of r²SCAN+rVV10's value.", "log10_of_the_desorption_rate_per_s": {"about": "Only an estimate, which takes the binding energy for the barrier. Its prefactor of 1e16 per second is assumed, and could be off by two or three powers of ten. Each 0.1 eV of error in the energy is about another, and r²SCAN+rVV10 mostly binds too strongly, so the true rate is probably higher, and may lie outside the range. A reaction may come first.", "150 °C": {"r²SCAN+rVV10": -7, "range_over_the_functionals": [-9, -5]}, "300 °C": {"r²SCAN+rVV10": -1, "range_over_the_functionals": [-2, 0]}}, "in_r²SCAN+rVV10": {"geometry": {"about": "A bond here is a distance within 0.4 Å of the sum of two covalent radii, or 0.3 Å with H.", "binding": "1 of its N is bonded to 1 Cu of the surface. It donates 1 hydrogen bond.", "bonds_to_the_surface": {"adsorbate N (which had bonds to 1 C and 1 N) to surface Cu (which had bonds to 1 O)": {"ang": [1.86], "bond_index_ICOBI": [0.38]}}, "hydrogen_bonds_ang": [{"adsorbate N–H···O": 1.68}], "height_of_its_lowest_N_over_the_outermost_O_ang": 1.31, "its_most_changed_bonds_free_and_adsorbed_ang": {"N–H": [[1.006, 1.048]], "C–N": [[1.359, 1.341], [1.345, 1.333], [1.322, 1.333], [1.318, 1.327]], "N–N": [[1.35, 1.357]]}, "angles_free_and_adsorbed_deg": {"at its bonded N": [[101.7], [103.8]]}, "largest_move_in_the_slab_but_for_H_ang": {"Cu": 0.93}, "shortest_distance_to_its_periodic_images_ang": 8.65}, "parts_of_the_energy_eV": {"straining_the_slab": 0.45, "straining_the_adsorbate": 0.1, "joining_the_two_in_those_shapes": -2.49}, "rVV10's_term_within_the_whole_eV": -0.26, "bader_charges_e": {"net_on_the_adsorbate's_atoms": 0.08, "at_its_closest_bonds_before_and_after": {"adsorbate N (which had bonds to 1 C and 1 N)": [-0.7, -0.81], "surface Cu (which had bonds to 1 O)": [0.33, 0.57]}}, "dipole_of_the_free_adsorbate_debye": 2.85, "shift_of_the_vacuum_level_on_adsorption_eV": -0.3, "structure": {"about": "In Å, from the slab's nearest atom, with z along the outward normal.", "cell_ang": [[11.965, 0.0, 0.0], [-5.982, 10.362, 0.0], [0.0, 0.0, 30.0]], "adsorbate": ["C 3.25 2.11 2.43", "N 2.77 1.74 3.63", "C 1.69 1.04 3.32", "N 1.52 0.99 2.00", "N 2.52 1.68 1.41", "H 4.15 2.70 2.28", "H 1.02 0.56 4.01", "H 0.80 0.53 1.39"], "nearest_atoms_of_the_slab": ["O 0.00 0.00 0.00", "Cu 2.75 1.83 -0.44", "Cu -0.02 1.68 -0.74", "Cu 1.47 -0.83 -0.72", "Cu 5.62 2.38 -0.50", "Cu -1.62 -0.58 -0.55", "O 5.65 0.69 0.10", "Cu 4.44 -0.45 -0.64", "O 3.01 2.08 -2.25", "Cu 4.02 5.08 -0.56", "Cu 1.24 4.70 -0.53", "O 5.56 4.16 -0.98", "O -0.11 3.51 -0.94"]}}, "orbital_levels_from_the_vacuum_eV": {"about": "A thin slab's edges differ from a thick crystal's, and may be those of either face. An empty level within 1.2 eV of the vacuum is left out.", "r²SCAN+rVV10": {"free_adsorbate": {"highest_filled": -6.96}, "clean_slab_on_the_mesh": {"highest_filled": -5.03, "lowest_empty": -4.17}, "with_the_adsorbate_on_the_mesh": {"highest_filled": -4.72, "lowest_empty": -3.82, "shares_of_those_on_the_adsorbate": [0.0, 0.0]}}, "HSE06": {"free_adsorbate": {"highest_filled": -7.57}, "clean_slab_on_the_mesh": {"highest_filled": -5.62, "lowest_empty": -3.61}, "with_the_adsorbate_on_the_mesh": {"highest_filled": -5.35, "lowest_empty": -3.29, "shares_of_those_on_the_adsorbate": [0.0, 0.0]}}}, "runs_below": "They are those on the slab with its adsorbate, and any that ran out of memory. The references' had like inputs, and are left out with their warnings. The first steps were stopped after six on purpose, which the DFT code can call a failure.", "run_times": ["relaxations with a learned potential, and not DFT, 2 runs (104 atoms): 57 to 70 s each on one shared H100.", "search for poses with the learned potential PET-MAD-S 1.6.0 and D3, 2 runs (104 atoms): 1,332 to 1,358 s each on 16 vCPUs (AMD EPYC).", "r²SCAN+rVV10 first steps from several poses in the DFT code, 6 runs (104 atoms): 237 to 727 s each on 8 vCPUs (AMD EPYC, Intel Xeon).", "r²SCAN+rVV10 relaxation, 5 runs (104 atoms): 42 to 451 s each on 8 vCPUs (AMD EPYC, Intel Xeon).", "run in the DFT code that needed more memory, 4 runs: 182 to 1,292 s each on 8 vCPUs (AMD EPYC).", "r²SCAN+rVV10 single point, 3 runs (104 atoms): 440 to 2,807 s each on 16 vCPUs (Intel Xeon).", "r²SCAN+rVV10 single point (104 atoms): 972 s on 8 vCPUs (Intel Xeon).", "rev-vdW-DF2 and RPBE single points (104 atoms): 73 s on 8 vCPUs (Intel Xeon).", "HSE06 single point (104 atoms): 687 s on 8 vCPUs (AMD EPYC).", "ωB97M-V single point (104 atoms): 3,301 s on 16 vCPUs (Intel Xeon)."]}